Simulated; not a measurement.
{"formula": "Y2HgI6", "space_group": "P-31m", "property": "relaxed structure and formation energy", "method": {"name": "r²SCAN+rVV10", "program": "our DFT code"}, "notes": ["A learned potential took the relaxation's first steps, and DFT finished it. No distortion of lower symmetry was looked for, except any that an order of spins or orbitals brings, so the crystal may be unstable against one.", "The values with spin–orbit coupling rest on a further run, with no atom moved. All the others leave it out. In our tests on six compounds, our DFT code and VASP differed by 0.01 eV per atom on average in the coupling's effect on the formation energy.", "The hull is built from a list of measured and predicted phases of these elements, in the same method. Most of those were relaxed by a learned potential and then loosely by DFT, which in a few left the potential's cell as it was.", "In our tests the cohesive energies of 22 transition metals missed by 0.4 eV per atom on average, and a compound carries its elements' errors in proportion.", "Our list of phases has no other structure of this formula, so none was compared.", "The gap of a halide in r²SCAN+rVV10 is typically 25 to 35% too narrow, by our tests."], "values": {"formation_energy_eV_per_atom": -1.358, "energy_above_hull_meV_per_atom": 86, "cohesive_energy_eV_per_atom": 3.37, "band_gap_eV": 2.14, "gap_is_direct": false, "least_direct_gap_eV": 2.55, "density_g_per_cm3": 4.41, "volume_Å3_per_atom": 47.66, "magnetic_order": "none", "formation_energy_with_spin_orbit_eV_per_atom": -1.331, "band_gap_with_spin_orbit_eV": 2.1, "least_direct_gap_with_spin_orbit_eV": 2.52, "dimensions_of_bonding": 3, "is_polar": false, "nearest_neighbours_Å": {"Y–I": 3.03, "Hg–I": 3.69}, "neighbours": {"Y": "6 I at 3.03 Å [YI₆ octahedron, angles 87 to 94°]", "Hg": "6 I at 3.69 Å [HgI₆ octahedron, angles 78 to 102°]", "I": "2 Y at 3.03 Å (93° apart) and 1 Hg at 3.69 Å"}, "lowest_mixture_of_other_formulas": [{"formula": "YI3", "space_group": "R-3", "share_of_atoms": 0.889, "formation_energy_eV_per_atom": -1.624, "structure_is_from": "the Materials Project"}, {"formula": "Hg", "share_of_atoms": 0.111}], "energy_above_that_mixture_meV_per_atom": 86}, "structure": {"cell": {"a": 7.587, "c": 8.603}, "sites": [["Y", "2c", "1/3", "2/3", 0], ["Hg", "1b", 0, 0, 0.5], ["I", "6k", 0.3539, 0, 0.2059]], "relaxed_in": "r²SCAN+rVV10", "before_relaxation": {"source": "a calculated one from the Alexandria database", "space_group": "P-31m", "cell": {"a": 7.722, "c": 9.807}, "sites": [["Y", "2c", "1/3", "2/3", 0], ["Hg", "1b", 0, 0, 0.5], ["I", "6k", 0.3597, 0, 0.1811]]}}, "notes_on_the_results": {"notes": ["Through its 6 I, Y shares edges with 3 Y, and corners with 6 Hg. Through its 6 I, Hg shares corners with 12 Y.", "The crystal's strongest bonds, judged by their lengths, formed layers before its relaxation, and now form a three-dimensional network. A bond that joins them, Hg–I, has shortened from 4.18 to 3.69 Å.", "The formation energy is relative to hcp Y (ferromagnetic in r²SCAN+rVV10, unlike the real metal; the moments lower that metal by about 40 meV per Y atom), solid Hg and solid I₂.", "No moments survive from a start with parallel spins.", "The band gap is indirect, from A to L. The least direct gap lies at a point near k = (0.67, −0.33, 0.17). Here k is in the reciprocal axes of the conventional cell."], "on_the_method": {"known_error": "On compounds with a large volume per atom in our tests, it missed measured formation enthalpies by 0.06 eV per atom and volumes by 1.7% on average. Its competing phases and elements may have used any of our builds. Put on one zero, their energies agreed within 0.13 meV per atom in nine of ten, but about one magnetic run in fifty ended in another state."}}, "run_times": {"relaxation_and_ground_state": ["The learned potential PET-MAD, first guess at the structure, which DFT may not use (9 atoms): 6 s on 4 vCPUs (AMD EPYC).", "Our DFT code, r²SCAN+rVV10 single point, 2 runs (9 atoms, 3×3×3 k-mesh): 12 s and 19 s (spin-polarised) on 4 vCPUs (Intel Xeon).", "Our DFT code, r²SCAN+rVV10 relaxation, 2 runs (9 atoms, 3×3×3 k-mesh): 13 s (2 steps) and 40 s (8 steps) on 4 vCPUs (Intel Xeon).", "Our DFT code, r²SCAN+rVV10 relaxation (9 atoms, 5×5×5 k-mesh, 2 steps): 11 s on 16 vCPUs (AMD EPYC).", "Our DFT code, r²SCAN+rVV10 single point with band energies (9 atoms, 3×3×3 k-mesh, bands at 40 k-points): 9 s on 16 vCPUs (Intel Xeon).", "Our DFT code, r²SCAN+rVV10 single point with band energies (9 atoms, 3×3×3 k-mesh, bands at 27 k-points): 24 s on 4 vCPUs (Intel Xeon).", "Our DFT code, r²SCAN+rVV10+SOC single point with band energies (9 atoms, 3×3×3 k-mesh, bands at 11 k-points): 6 s on 16 vCPUs (AMD EPYC).", "Together these used 15 vCPU-minutes."]}}